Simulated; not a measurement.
{"formula": "YZn5Ga2", "space_group": "Immm", "property": "electric field gradients and quadrupole couplings", "method": {"name": "r²SCAN", "program": "dft", "known_error": "In our tests on 74 crystals, 83 quadrupole couplings of various elements lay typically 10% from the measured ones, and within 25% four times in five, though small ones can be far off."}, "notes": ["The gradients are for atoms at rest. Vzz is the tensor's principal value of largest size. A coupling is the size of eQVzz/h, for the isotope's tabulated quadrupole moment Q (Stone, IAEA, INDC(NDS)-0833, 2021). A site's number counts its element's sites in the structure's order."], "caution": "Some of these results are doubtful; see the notes after them.", "structure": {"cell": {"a": 3.958, "b": 7.093, "c": 9.625}, "sites": [["Y", "2a", 0, 0, 0], ["Zn", "2d", 0.5, 0, 0.5], ["Zn", "8l", 0, 0.1828, 0.3639], ["Ga", "4j", 0.5, 0, 0.2417]], "relaxed_in": "r²SCAN", "starting_structure": "a calculated one from the Alexandria database"}, "values": {"sites": {"Y": {"Vzz_1e21_V_per_m2": -2.73, "asymmetry": 0.79}, "Zn1": {"Vzz_1e21_V_per_m2": -3.15, "asymmetry": 0.15, "isotope": "67Zn", "quadrupole_coupling_size_MHz": 9.3, "highest_NQR_line_MHz": 2.78}, "Zn2": {"Vzz_1e21_V_per_m2": -2.6, "asymmetry": 0.12, "isotope": "67Zn", "quadrupole_coupling_size_MHz": 7.68, "highest_NQR_line_MHz": 2.3}, "Ga": {"Vzz_1e21_V_per_m2": 1.59, "asymmetry": 0.98, "isotope": "69Ga", "quadrupole_coupling_size_MHz": 6.59, "highest_NQR_line_MHz": 3.78}}}, "ground_state": {"method": "r²SCAN", "program": "dft", "energy_above_hull_meV_per_atom": 63, "magnetic_order": "none"}, "notes_on_the_results": {"notes": ["By Löwdin's projections, Ga's p orbital along the axis of Vzz holds 1.12 electrons, and the two across it 1.16 each on average. These counts move charge from anions to cations, so they compare only between sites with like neighbours, and to about 0.03 electron. In our tests an imbalance of under 0.2 electron followed the gradient poorly.", "At Y, Zn1 and Zn2, a coarser mesh of k-points may change the gradient by up to a quarter, or by 0.04 × 10²¹ V/m² where it is small.", "Where the asymmetry is near 1, Vzz's sign and axis say little."]}, "run_times": {"this_property": ["r²SCAN single point with electric field gradients, 2 runs (8 atoms): 13 s (1,536 k-points) and 28 s (3,600 k-points) on 16 vCPUs (AMD EPYC).", "r²SCAN single point (8 atoms, 675 k-points): 31 s on 4 vCPUs (AMD EPYC).", "Together these used 13 vCPU-minutes."]}}